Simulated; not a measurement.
{"formula": "KYMnS3", "space_group": "Cmcm", "property": "relaxed structure and formation energy", "method": {"name": "r²SCAN+rVV10", "program": "dft"}, "notes": ["A learned potential took the relaxation's first steps, and DFT finished it. No distortion of lower symmetry was looked for, except any that an order of spins or orbitals brings, so the crystal may be unstable against one.", "The hull is built from a list of measured and predicted phases of these elements, in the same method. Most of those were relaxed by a learned potential and then loosely by DFT, which in a few left the potential's cell as it was.", "In our tests the cohesive energies of 22 transition metals missed by 0.4 eV per atom on average, and a compound carries its elements' errors in proportion.", "A label such as S1 counts that element's sites, in the structure's order.", "Our list of phases has no other structure of this formula, so none was compared.", "Its gap is called direct or indirect in the zone of the magnetic cell, which is twice as large as the crystal's primitive cell and folds its bands.", "Without a U, the gap in r²SCAN+rVV10 of a compound with moments on an open d shell can be several times too narrow.", "r²SCAN+rVV10 can choose the wrong magnetic order, or give one to a crystal that really has none."], "structure": {"cell": {"a": 3.998, "b": 13.877, "c": 10.607}, "sites": [["K", "4c", 0, 0.2579, 0.25], ["Y", "4a", 0, 0, 0], ["Mn", "4c", 0, 0.5374, 0.25], ["S", "4c", 0, 0.9393, 0.25], ["S", "8f", 0, 0.3735, 0.5628]], "relaxed_in": "r²SCAN+rVV10", "before_relaxation": {"source": "a calculated one from the Alexandria database", "space_group": "Cmcm", "cell": {"a": 4.039, "b": 14.324, "c": 10.685}, "sites": [["K", "4c", 0, 0.2563, 0.25], ["Y", "4a", 0, 0, 0], ["Mn", "4c", 0, 0.5352, 0.25], ["S", "4c", 0, 0.9385, 0.25], ["S", "8f", 0, 0.3778, 0.5648]]}}, "values": {"formation_energy_eV_per_atom": -1.8, "energy_above_hull_meV_per_atom": 38, "cohesive_energy_eV_per_atom": 4.79, "band_gap_eV": 2.03, "gap_is_direct": false, "least_direct_gap_eV": 2.08, "density_g_per_cm3": 3.15, "volume_Å3_per_atom": 24.52, "magnetic_order": "antiferromagnetic", "kind_of_order_is_decided_in_this_method": true, "net_moment_μB_per_formula_unit": 0.0, "dimensions_of_bonding": 3, "is_polar": false, "nearest_neighbours_Å": {"Mn–S": 2.34, "Y–S": 2.74, "K–S": 3.21}, "neighbours": {"K": "8 S (2 at 3.21, 4 at 3.36 and 2 at 3.69 Å) and 2 Mn at 3.66 Å [1 more S at 4.42 Å]", "Y": "6 S (4 at 2.74 and 2 at 2.78 Å) and 4 Mn at 3.36 Å [YS₆ octahedron, angles 86 to 94°]", "Mn": "4 S (2 at 2.34 and 2 at 2.42 Å) and 4 Y at 3.36 Å [MnS₄ tetrahedron, angles 107 to 116°]", "S1": "2 Mn at 2.42 Å (111° apart), 2 Y at 2.78 Å and 2 K at 3.21 Å", "S2": "1 Mn at 2.34 Å, 2 Y at 2.74 Å and 3 K (2 at 3.36 and 1 at 3.69 Å)"}, "shortest_distances_of_other_pairs_Å": {"K–K": 4.0, "Y–Y": 4.0, "Mn–Mn": 4.0}, "lowest_mixture_of_other_formulas": [{"formula": "KYS2", "space_group": "R-3m", "share_of_atoms": 0.667, "formation_energy_eV_per_atom": -2.206, "structure_is_from": "the Materials Project"}, {"formula": "MnS", "space_group": "F-43m", "share_of_atoms": 0.333, "formation_energy_eV_per_atom": -1.103, "structure_is_from": "the Materials Project"}], "energy_above_that_mixture_meV_per_atom": 38}, "notes_on_the_results": {"notes": ["Through its 6 S, Y shares edges with 2 Y and 4 Mn, and corners with 2 Y (Y–S–Y 145°). Through its 4 S, Mn shares edges with 4 Y, and corners with 2 Mn (Mn–S–Mn 111°). That count leaves out K.", "The formation energy is relative to bcc K, hcp Y (ferromagnetic in r²SCAN+rVV10, unlike the real metal; the moments lower that metal by about 40 meV per Y atom), antiferromagnetic δ-Mn (lower in r²SCAN+rVV10 than its usual form) and orthorhombic S₈.", "The MnS in the mixture lies 13 meV per atom below its usual form, which is in space group Fm-3m (COD 9008675)."], "on_the_method": {"known_error": "On compounds with a large volume per atom in our tests, it missed measured formation enthalpies by 0.06 eV per atom and volumes by 1.7% on average. Its competing phases and elements may have used any of our builds. Put on one zero, their energies agreed within 0.13 meV per atom in nine of ten, but about one magnetic run in fifty ended in another state."}}, "run_times": {"relaxation_and_ground_state": ["The learned potential PET-OMat, first guess at the structure, which DFT may not use (12 atoms): 9 s on 4 vCPUs (AMD EPYC).", "r²SCAN+rVV10 single point, 8 runs (spin-polarised): from 8 s (12 atoms, 48 k-points, light settings) to 38 s (24 atoms, 12 k-points, light settings) on 4 vCPUs, summing to 2.5 min.", "r²SCAN+rVV10 single point, 7 runs (spin-polarised): from 6 s (24 atoms, 12 k-points, light settings) to 34 s (24 atoms, 72 k-points) on 16 vCPUs, summing to 1.8 min.", "r²SCAN+rVV10 relaxation, 2 runs (spin-polarised): 14 s (12 atoms, 48 k-points, 6 steps) and 18 s (24 atoms, 20 k-points, 5 steps) on 16 vCPUs (Intel Xeon).", "r²SCAN+rVV10 single point with band energies, 2 runs (24 atoms, 72 k-points, spin-polarised): 48 s (bands at 17 k-points) and 75 s (bands at 59 k-points) on 16 vCPUs (Intel Xeon).", "Together these used 81 vCPU-minutes."]}}